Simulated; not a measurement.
{"material": "amorphous B₇₆N₂₄ at 2.393 g/cm³", "family": "covalent amorphous films", "design": {"base": "B", "second": "N", "second_percent": 24, "third": null, "third_percent": 0, "fourth": null, "fourth_percent": 0, "packing": 81}, "nominal_atomic_percent": {"B": 76.0, "N": 24.0}, "method": "One cell of this glass, which learned potentials quenched from the melt and DFT then relaxed. One cell's values scatter about the glass's. Springs hindered gas molecules from forming while it was hot, and where there is Si they also hinder any O from bonding to C or H. The density is an input. So fast a quench leaves far more dangling bonds than a real film has, and the composition may really crystallise or unmix. VASP then calculated the cells in r²SCAN+rVV10 at one k-point, without spin. A cell counts as relaxed if no force is over 0.15 eV/Å. A learned potential proposes how the ions follow a strain or a field, and directions in which it slides are pinned. That can leave one cell's modulus a fifth too high. The moduli are Voigt's averages, an upper bound. Neighbours are counted within 0.4 Å of the sum of their covalent radii but not across four-membered rings, and their means are over the atoms other than hydrogen. The mean bond length averages each kind of bond's median, and leaves out bonds to hydrogen. The formation energy is from the elements' crystals and molecules, whose runs had their own cutoff and k-meshes, with no correction. The electrons' responses are plain r²SCAN's. The spectrum is of independent electrons on a finer mesh, with the empty bands raised by HSE06's shift. The index is at 633 nm, from ε∞ in a finite field, with that spectrum's dispersion. A defect's absorption can pull a cell's index below √ε∞.", "check_against_measurements": {"summary": "Against measurements on deposited films, at their measured densities, this method's mean error, and its root-mean-square error in a change, were: Young's modulus 15% high and 31% (9 cases, and 4 with no value); index 31% high and 76% (10 cases, and 7 with no value); dielectric constant κ 4% low and 23% (13 cases, and 1 with no value). Over amorphous materials of all sorts, they were 1% high and 2% for 50 bond lengths, and 1% high and 13% for 53 coordination numbers. The index did no better than predicting no change. No formation energy or thermal conductivity was compared.", "properties": {"Young's modulus": {"bar": "missed, with an error in a change of 31%, against a bar of 22% and 143% for predicting no change", "least_change_taken_as_resolved": "37%"}, "dielectric constant κ": {"bar": "missed, with an error in a change of 23%, against a bar of 15% and 40% for predicting no change", "least_change_taken_as_resolved": "27%"}, "mean bond length": {"bar": "missed, with an error in a change of 2.7% among films, against a bar of 2% and 22% for predicting no change", "least_change_taken_as_resolved": "4%"}, "mean coordination number": {"bar": "missed, with an error in a change of 13% (15% among films), against a bar of 10% and 69% for predicting no change", "least_change_taken_as_resolved": "17%"}}, "failed": {"refractive index": "an error in a change of 76%, against a bar of 3.5% and 18% for predicting no change"}}, "atoms_in_the_cell": {"B": 76, "N": 24}, "density_g_per_cm3": 2.393, "youngs_modulus_gpa": 316.132, "mean_coordination": 4.34, "mean_bond_length_angstrom": 1.682, "formation_energy_ev_per_atom": -0.226, "pressure_gpa": -6.199, "bulk_modulus_gpa": 178.059, "shear_modulus_gpa": 131.274, "failures": [], "structure_from_the_learned_potential": {"cubic_cell_side_angstrom": 9.296, "positions_angstrom": {"B": [[1.858, 2.59, 5.69], [7.356, 3.156, 4.085], [8.163, 6.571, 6.151], [5.873, 7.242, 6.66], [6.732, 4.458, 0.05], [5.347, 1.993, 0.727], [3.604, 3.314, 1.013], [8.476, 0.888, 5.452], [2.026, 8.002, 3.972], [7.116, 2.042, 5.434], [8.922, 0.497, 6.965], [5.278, 0.259, 1.116], [3.264, 9.045, 6.293], [3.168, 5.354, 2.838], [3.931, 4.226, 7.307], [6.851, 2.907, 7.031], [5.867, 8.245, 5.12], [7.655, 4.332, 7.196], [3.945, 2.678, 2.679], [1.753, 4.719, 1.712], [4.328, 2.855, 8.675], [0.154, 4.528, 9.041], [4.827, 7.425, 3.878], [1.163, 2.994, 8.088], [9.098, 1.882, 0.734], [2.337, 2.619, 3.504], [7.791, 6.66, 8.51], [1.859, 4.471, 3.543], [4.502, 7.997, 2.033], [3.21, 6.898, 3.48], [4.398, 5.712, 8.202], [0.94, 6.802, 0.357], [6.187, 2.701, 8.702], [0.471, 0.931, 4.229], [4.556, 4.279, 2.336], [9.046, 9.019, 1.995], [6.935, 0.288, 4.777], [1.752, 9.148, 1.004], [3.48, 4.976, 1.196], [9.126, 8.965, 8.699], [6.521, 6.131, 1.326], [1.135, 6.755, 4.756], [1.085, 3.282, 2.518], [2.101, 0.546, 7.198], [8.675, 3.088, 2.804], [5.257, 1.496, 2.447], [3.56, 3.909, 3.944], [8.812, 2.413, 4.729], [6.779, 1.205, 7.713], [2.783, 0.249, 4.795], [6.404, 1.655, 3.819], [2.266, 5.275, 7.467], [6.579, 8.379, 1.132], [4.896, 1.169, 8.591], [7.531, 6.325, 3.273], [0.838, 7.552, 7.232], [6.216, 6.627, 4.444], [8.284, 7.861, 3.172], [8.766, 8.634, 4.779], [7.203, 1.056, 2.511], [5.576, 4.116, 7.954], [3.588, 8.552, 3.539], [2.431, 2.263, 1.831], [5.008, 9.066, 6.37], [7.174, 5.158, 4.608], [0.206, 4.556, 5.373], [3.365, 7.454, 6.909], [3.326, 2.655, 7.019], [6.264, 4.481, 1.801], [5.844, 6.817, 2.711], [3.879, 0.373, 2.215], [0.535, 8.691, 3.408], [3.5, 3.554, 5.666], [3.408, 7.204, 0.926], [7.531, 4.496, 3.041], [6.781, 2.977, 1.026]], "N": [[1.058, 5.345, 4.535], [8.187, 5.106, 5.92], [7.574, 8.899, 2.152], [0.818, 5.451, 0.802], [7.208, 7.02, 7.135], [0.02, 7.382, 5.693], [2.622, 0.794, 1.535], [1.924, 1.492, 4.554], [7.989, 5.0, 8.565], [2.04, 7.738, 0.736], [0.315, 0.338, 0.73], [1.219, 4.422, 7.883], [4.621, 6.817, 7.249], [1.983, 2.02, 7.297], [8.025, 0.466, 8.031], [5.516, 0.483, 7.479], [6.948, 7.112, 0.405], [7.948, 2.144, 1.661], [3.836, 5.989, 0.215], [0.496, 3.188, 5.518], [0.229, 2.893, 9.154], [0.883, 9.081, 7.468], [9.228, 7.353, 8.612], [2.13, 6.713, 7.183]]}}, "structure_relaxed_by_dft": {"cubic_cell_side_angstrom": 9.296, "positions_angstrom": {"B": [[1.836, 2.576, 5.768], [7.402, 3.113, 4.091], [8.221, 6.583, 6.181], [5.914, 7.221, 6.642], [6.752, 4.441, 0.036], [5.245, 1.967, 0.572], [3.864, 3.19, 1.143], [8.403, 0.815, 5.431], [1.983, 7.834, 3.815], [7.102, 2.027, 5.486], [8.867, 0.473, 6.954], [5.384, 0.311, 1.185], [3.3, 9.124, 6.4], [3.157, 5.294, 2.805], [3.884, 4.224, 7.333], [6.874, 2.964, 7.038], [5.827, 8.217, 5.08], [7.69, 4.369, 7.188], [3.964, 2.645, 2.813], [1.721, 4.684, 1.756], [4.35, 2.983, 8.727], [0.145, 4.535, 9.047], [4.799, 7.406, 3.848], [1.142, 3.004, 8.096], [9.051, 1.873, 0.72], [2.35, 2.639, 3.564], [7.8, 6.668, 8.529], [1.838, 4.425, 3.574], [4.495, 7.948, 2.127], [3.235, 6.944, 3.091], [4.559, 5.743, 8.27], [0.968, 6.797, 0.35], [6.192, 2.807, 8.691], [0.478, 0.91, 4.23], [4.611, 4.271, 2.48], [9.073, 9.078, 2.031], [6.817, 0.345, 4.737], [1.778, 9.167, 0.983], [3.604, 4.864, 1.173], [9.123, 8.962, 8.719], [6.524, 6.192, 1.383], [1.154, 6.699, 4.778], [1.091, 3.25, 2.527], [2.043, 0.569, 7.244], [8.68, 2.97, 2.855], [5.251, 1.49, 2.457], [3.548, 3.95, 4.004], [8.812, 2.374, 4.755], [6.772, 1.255, 7.731], [2.753, 0.234, 4.831], [6.353, 1.747, 3.865], [2.3, 5.28, 7.455], [6.674, 8.431, 1.092], [4.276, 1.127, 7.039], [7.518, 6.356, 3.274], [0.86, 7.553, 7.233], [6.149, 6.591, 4.455], [8.323, 7.853, 3.202], [8.818, 8.575, 4.776], [7.085, 1.037, 2.542], [5.537, 4.214, 7.989], [3.536, 8.536, 3.577], [2.43, 2.273, 1.877], [5.041, 8.971, 6.365], [7.179, 5.172, 4.633], [0.202, 4.531, 5.404], [3.399, 7.476, 6.946], [3.418, 2.556, 7.21], [6.329, 4.525, 1.798], [5.861, 6.858, 2.756], [3.911, 0.341, 2.189], [0.591, 8.695, 3.408], [3.396, 3.638, 5.782], [3.379, 7.149, 0.998], [7.515, 4.501, 3.106], [6.741, 2.967, 1.02]], "N": [[1.07, 5.302, 4.572], [8.189, 5.125, 5.908], [7.602, 8.912, 2.201], [0.85, 5.435, 0.809], [7.24, 7.028, 7.128], [0.087, 7.363, 5.734], [2.654, 0.81, 1.534], [1.937, 1.491, 4.61], [7.996, 5.029, 8.571], [2.056, 7.752, 0.714], [0.322, 0.342, 0.742], [1.234, 4.438, 7.871], [4.67, 6.841, 7.29], [1.948, 2.026, 7.345], [8.003, 0.487, 8.055], [5.544, 0.589, 7.319], [6.966, 7.138, 0.419], [7.893, 2.115, 1.662], [3.885, 5.956, 0.258], [0.471, 3.161, 5.572], [0.205, 2.905, 9.159], [0.855, 9.084, 7.474], [9.24, 7.348, 8.621], [2.168, 6.739, 7.201]]}}, "run_times": ["melt and quenches on learned NEPs in LAMMPS, and an anneal on PET-MAD-S 1.6, 6 runs (100 atoms): 3,019 to 3,455 s each on 4 vCPUs (Intel Xeon).", "r²SCAN+rVV10 relaxation in VASP, 5 runs (100 atoms): 280 to 943 s each on 16 vCPUs (AMD EPYC, Intel Xeon).", "r²SCAN response to a field in VASP, with no result: 4,166 s on 16 vCPUs (AMD EPYC).", "r²SCAN+rVV10 elastic constants in VASP, 4 runs (100 atoms): 737 to 1,116 s each on 16 vCPUs (AMD EPYC).", "HSE06 levels in VASP, 2 runs (100 atoms): 65 to 125 s each on 16 vCPUs (AMD EPYC).", "r²SCAN optical spectrum in VASP, 2 runs (100 atoms): 190 to 654 s each on 16 vCPUs (AMD EPYC, Intel Xeon).", "r²SCAN response to a field in VASP (100 atoms): 644 s on 16 vCPUs (Intel Xeon).", "r²SCAN+rVV10 force constants in VASP (100 atoms): 594 s on 16 vCPUs (AMD EPYC)."]}